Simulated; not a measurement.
{"formula": "Ni3O(OH)4", "space_group": "P-3m1", "property": "magnetic ground state among collinear orders", "method": {"name": "r²SCAN+U+rVV10 (U = 2.4 eV on Ni)", "program": "dft", "known_error": "On oxides and halides with a U in our tests, it told rightly whether a magnet has a net moment or is an antiferromagnet in 158 of 184, missed measured ordered moments by 0.3 μB on average, and gave an order to 10 of 11 that really have none. Its competing phases and elements may have used any of our builds. Put on one zero, their energies agreed within 0.13 meV per atom in nine of ten, but about one magnetic run in fifty ended in another state."}, "notes": ["The moments are spins alone, and a site's is that within a sphere whose radius is about 0.4 of its atom's shortest bond.", "A label such as Ni1 counts that element's sites, in the structure's order.", "In our tests on oxides of divalent Mn or Ni, the gap in r²SCAN with a U was mostly too narrow, by up to 1.8 eV."], "caution": "Some of these results are doubtful; see the notes after them.", "structure": {"cell": {"a": 3.071, "c": 11.572}, "sites": [["Ni", "1a", 0, 0, 0], ["Ni", "2d", "1/3", "2/3", 0.3986], ["O", "1b", 0, 0, 0.5], ["O", "2d", "1/3", "2/3", 0.0892], ["O", "2d", "1/3", "2/3", 0.6896], ["H", "2d", "1/3", "2/3", 0.1723], ["H", "2d", "1/3", "2/3", 0.7729]], "relaxed_in": "r²SCAN+U+rVV10 (U = 2.4 eV on Ni)", "starting_structure": "a calculated one from the Open Quantum Materials Database"}, "values": {"magnetic_order": "antiferromagnetic", "kind_of_order_is_decided_in_this_method": false, "net_moment_μB_per_formula_unit": 0.0, "site_moments_μB": {"Ni1": [1.71, -1.71], "Ni2": [1.68, -1.68], "O2": [0.05, -0.05], "O3": [0.05, -0.05]}, "list_of_orders": [{"order": "the ground state's order (spins opposed in all of the Ni2–Ni2 pairs at 2.96 Å, all at 4.26 Å and all of the Ni1–Ni2 pairs at 4.94 Å)", "energy_meV_per_magnetic_atom": -35}, {"order": "spins opposed in all of the Ni2–Ni2 pairs at 2.96 Å, all at 4.26 Å and half of the Ni1–Ni2 pairs at 4.94 Å", "energy_meV_per_magnetic_atom": -35}, {"order": "spins opposed in all of the Ni2–Ni2 pairs at 2.96 Å, all at 4.26 Å and none of the Ni1–Ni2 pairs at 4.94 Å", "energy_meV_per_magnetic_atom": -34}, {"order": "parallel spins", "energy_meV_per_magnetic_atom": 0}]}, "ground_state": {"method": "r²SCAN+U+rVV10", "program": "dft", "energy_above_hull_meV_per_atom": 17}, "notes_on_the_results": {"notes": ["By their coarse meshes of k-points, the list's energies can be several meV off.", "The magnetic order is undecided, since the lowest states are too close to rank with confidence. One of them has a net moment of 2.0 μB per formula unit, and the values are for another. Spins are opposed in all of the Ni2–Ni2 pairs at 2.94 Å and in none of the Ni1–Ni1 pairs at 3.07 Å. The spins form alternating (001) layers, 2.4 to 4.6 Å apart. The pairs that O bridges at over 140° are Ni–O–Ni at 4.25 Å (180°), all opposed.", "This is the lowest state found from ten collinear starts. The list's distances and energies, per Ni, are from rougher runs with fewer k-points, on the structure relaxed from parallel spins. With the two compared states relaxed and with the full k-points, this state lies 35 meV per Ni below parallel spins. The gap depends on the order: in r²SCAN+U+rVV10 and on the same k-points, another state, with a net moment of 2.0 μB per formula unit, has a gap that is 0.07 eV narrower. The list leaves out further states, from −29 up."]}}